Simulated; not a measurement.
{"material": "amorphous SiO₂/largely crystalline HfO₂ with an oxide layer of 75% Rb and 25% Nb", "family": "dipole layers between amorphous silica and largely crystalline hafnia", "design": {"dopant": "Nb", "codopant": "Rb", "share": 75}, "added_cations_1e14_per_cm2": {"Nb": 1.81, "Rb": 5.44}, "method": "Learned potentials made this structure. NEP89 quenched the two films, and PET-MAD relaxed them, and then, with every mass set to 25 u, melted the middle of the stack at 5000 K, held it at 3200 K for 4.5 ps, cooled it to 1400 K in 9 ps and then to 100 K, and relaxed it. r²SCAN at 500 eV (PAW, Γ point, dipole correction) then relaxed it for up to 12 steps, towards 0.12 eV/Å. Atoms tagged 0 stayed where the potentials put them, and those tagged 2 moved as one body. The undoped stacks' and crystalline oxides' values were calculated beforehand in the DFT code, with the same PAW files. A threshold shift is the vacuum step of a blank, which is the same stack with a layer of HfO₂, less this stack's.", "check_against_measurements": "This method missed its check: for six elements, differences between mean shifts were 0.32 V off, where 0.25 was allowed and predicting no change gives 0.44. That supports a large change's direction, and not its size. The other quantities are unchecked. No measured shift was compared for Nb. No measured shift was compared for Rb.", "limits": "There is no silicon channel, gate metal or fixed charge, and the layer was put at the interface by hand. The potentials have no explicit long-range electrostatics. PET-MAD's energies favour large dipoles more than r²SCAN's do, so it probably exaggerates differences between layers. The slab's free faces can set its gap. The melt's height is fixed by an assumed volume for each oxide, which the added thickness mostly repeats.", "note": "This is one small glass. Its step scatters from glass to glass by 0.6 to 1.2 V, depending on the layer, so only the mean of many is a prediction. A state's shares are as the DFT code divides it among the atoms, and another division would give other shares.", "zero_of_the_shifts": "The blank only adds HfO₂ to HfO₂, which should shift nothing, yet its vacuum step lies 0.26 ± 0.05 V from that of the stack with no layer, for an unknown cause. So the zero of these shifts is unsure by about that much, and those from the blank were mostly more negative than the measured ones.", "threshold_shift_of_all_cells_V": {"mean": -1.664, "standard_error": 0.115, "cells": 126, "mean_from_the_stack_with_no_layer": -1.396}, "r2SCAN": {"vacuum_step_hafnia_less_silica_eV": -0.456, "slab_gap_eV": 4.184, "highest_filled_state_shares": {"O": 0.95, "Si": 0.0, "Hf": 0.05, "Rb": 0.0, "Nb": 0.0}, "lowest_empty_state_shares": {"O": 0.47, "Si": 0.07, "Hf": 0.08, "Rb": 0.04, "Nb": 0.34}, "threshold_shift_V": -1.335, "largest_force_left_eV_per_angstrom": 0.093, "dopants": {"Nb": {"effective_coordination_number": 3.95, "oxygen_bond_angstrom": 1.867, "share_of_its_oxygens_on_Si": 0.11, "share_of_its_oxygens_on_Hf": 0.67}, "Rb": {"effective_coordination_number": 6.61, "oxygen_bond_angstrom": 2.978, "share_of_its_oxygens_on_Si": 0.48, "share_of_its_oxygens_on_Hf": 0.48}}, "Si_O_Si_bridges": 47, "oxygens_on_one_Si": 3, "O_O_bonds": 0}, "structure_from_the_learned_potentials": {"cell_angstrom": [10.5, 10.5, 30.0], "elements": "O O Si O Si O Si O O O O Si O Si O O Si O O O O O O Si O O O O Si O O O Si Si Si O O Si O O Si O Si O O Si Si O O Si O Si Si O Si Si O O O O O O O O O O O Si O O Si Si Hf O O Hf O Hf Hf O O O O O O Hf O Hf O O O O O Hf Hf O Hf Hf O O Hf Hf O O Hf Hf Hf O O Hf O Hf O O O O O O Hf Hf O O O Hf O Hf O O O O O O O O O O O O Hf O O O Hf Hf Rb Nb Rb O Nb O Rb Rb Rb O O O O O Rb O", "tags": "1110001100010010101011111100111101111010010011000101000010111001101101012222221122122222112122221221112112112121112222121212112111211111211211211111111111111111", "positions_angstrom": [[8.395, 3.63, 10.543], [2.976, 5.963, 10.126], [9.672, 7.011, 10.535], [10.055, 2.446, 9.241], [4.059, 4.326, 6.291], [10.076, 6.903, 8.082], [2.91, 7.008, 11.427], [6.841, 0.583, 11.452], [9.13, 8.247, 6.204], [6.52, 6.773, 8.046], [8.006, 0.011, 6.136], [2.28, 10.223, 11.874], [5.602, 4.932, 6.225], [1.937, 6.441, 5.983], [0.696, 7.581, 10.029], [5.473, 0.71, 6.873], [5.889, 6.725, 11.403], [7.048, 4.171, 8.278], [6.979, 6.896, 12.56], [9.766, 10.467, 7.989], [9.353, 0.477, 10.533], [5.757, 7.964, 10.332], [2.206, 0.748, 10.6], [3.286, 1.564, 9.714], [4.644, 0.815, 10.186], [9.538, 7.524, 12.07], [3.003, 5.303, 5.445], [2.064, 6.485, 7.608], [7.454, 0.218, 12.902], [9.721, 3.74, 18.636], [1.099, 4.279, 9.4], [4.412, 6.743, 12.096], [3.913, 1.186, 6.717], [8.324, 7.647, 13.16], [7.012, 4.089, 9.904], [3.43, 0.131, 13.002], [2.009, 6.458, 12.667], [9.46, 9.825, 6.499], [6.297, 5.397, 10.577], [7.665, 1.368, 8.33], [1.809, 9.397, 6.24], [8.285, 7.608, 9.807], [6.841, 5.403, 7.222], [6.835, 9.361, 8.249], [7.941, 9.239, 13.171], [10.116, 3.765, 10.238], [6.793, 7.977, 9.104], [0.389, 10.054, 5.715], [3.007, 0.001, 6.008], [4.658, 1.035, 13.673], [3.948, 2.685, 5.998], [2.682, 4.535, 9.235], [1.074, 7.456, 8.443], [0.328, 6.162, 5.678], [9.141, 1.09, 9.005], [9.542, 6.713, 6.556], [5.997, 2.914, 10.252], [3.537, 4.511, 7.771], [3.27, 3.175, 10.021], [4.968, 2.136, 12.49], [9.882, 5.409, 10.668], [3.166, 1.264, 8.163], [1.465, 8.93, 7.803], [0.023, 2.752, 11.655], [2.649, 8.669, 11.438], [2.218, 7.992, 5.478], [8.829, 1.141, 13.019], [5.676, 1.629, 11.093], [8.254, 5.712, 6.442], [0.76, 0.152, 12.455], [6.946, 0.243, 7.379], [10.043, 1.161, 11.851], [9.802, 8.776, 24.118], [2.798, 2.278, 22.549], [8.047, 4.682, 24.545], [8.051, 0.868, 23.03], [9.797, 2.28, 22.546], [4.549, 0.868, 23.033], [2.588, 8.662, 16.858], [8.014, 1.137, 20.867], [2.799, 7.526, 22.533], [1.05, 9.92, 24.55], [6.172, 1.274, 18.958], [8.053, 9.924, 24.55], [9.801, 4.999, 22.73], [6.301, 8.777, 24.122], [6.299, 10.253, 22.74], [1.052, 6.114, 23.013], [3.007, 7.384, 18.377], [7.884, 3.752, 20.395], [4.547, 9.924, 24.555], [4.397, 8.702, 20.493], [9.805, 7.526, 22.53], [2.801, 3.532, 24.131], [6.3, 3.535, 24.126], [8.048, 2.238, 24.502], [2.879, 2.432, 20.096], [9.799, 3.533, 24.128], [9.802, 10.253, 22.734], [0.883, 9.128, 17.745], [4.756, 10.269, 19.374], [8.135, 5.179, 18.954], [4.552, 2.236, 24.506], [6.485, 6.31, 18.733], [6.131, 7.396, 20.356], [1.05, 0.867, 23.028], [10.045, 2.679, 20.434], [1.098, 6.263, 20.872], [1.05, 7.478, 24.488], [9.993, 7.471, 20.392], [1.051, 4.676, 24.546], [3.402, 1.184, 16.794], [4.565, 3.544, 20.112], [2.761, 0.453, 19.081], [6.3, 5.0, 22.725], [8.053, 7.484, 24.484], [6.296, 2.279, 22.546], [2.802, 4.997, 22.732], [2.817, 7.329, 20.381], [8.051, 6.117, 23.011], [2.964, 2.706, 18.005], [4.552, 4.681, 24.546], [9.375, 9.294, 19.716], [2.8, 8.775, 24.12], [0.95, 1.141, 20.91], [7.989, 0.137, 19.12], [1.046, 2.233, 24.503], [4.528, 6.244, 20.884], [8.122, 0.79, 17.172], [9.875, 2.821, 15.828], [6.302, 7.53, 22.532], [8.055, 6.566, 20.848], [1.278, 3.575, 20.302], [9.869, 1.301, 18.862], [4.368, 9.969, 17.35], [7.54, 3.896, 17.361], [4.554, 7.483, 24.484], [6.595, 9.152, 19.292], [6.212, 2.576, 20.517], [2.8, 10.251, 22.737], [9.607, 6.472, 18.742], [4.549, 1.094, 20.926], [4.551, 6.116, 23.011], [0.784, 10.239, 19.343], [4.752, 4.768, 17.36], [2.69, 6.704, 14.518], [2.446, 3.484, 12.866], [4.205, 1.75, 15.032], [8.907, 2.564, 17.277], [1.273, 8.719, 20.502], [8.789, 4.369, 13.647], [10.046, 9.793, 15.279], [6.621, 8.294, 16.229], [2.988, 5.066, 15.125], [1.407, 7.414, 15.631], [6.158, 0.381, 13.924], [8.642, 7.128, 14.594], [3.932, 7.846, 15.295], [1.233, 5.079, 17.534], [2.114, 0.042, 16.026]]}, "structure_after_r2SCAN": {"cell_angstrom": [10.5, 10.5, 30.0], "elements": "O O Si O Si O Si O O O O Si O Si O O Si O O O O O O Si O O O O Si O O O Si Si Si O O Si O O Si O Si O O Si Si O O Si O Si Si O Si Si O O O O O O O O O O O Si O O Si Si Hf O O Hf O Hf Hf O O O O O O Hf O Hf O O O O O Hf Hf O Hf Hf O O Hf Hf O O Hf Hf Hf O O Hf O Hf O O O O O O Hf Hf O O O Hf O Hf O O O O O O O O O O O O Hf O O O Hf Hf Rb Nb Rb O Nb O Rb Rb Rb O O O O O Rb O", "tags": "1110001100010010101011111100111101111010010011000101000010111001101101012222221122122222112122221221112112112121112222121212112111211111211211211111111111111111", "positions_angstrom": [[8.389, 3.608, 10.561], [3.008, 5.957, 10.076], [9.666, 6.992, 10.502], [10.055, 2.446, 9.241], [4.059, 4.326, 6.291], [10.076, 6.903, 8.082], [2.9, 6.961, 11.398], [6.86, 0.535, 11.422], [9.13, 8.247, 6.204], [6.52, 6.773, 8.046], [8.006, 0.011, 6.136], [2.288, 10.181, 11.857], [5.602, 4.932, 6.225], [1.937, 6.441, 5.983], [0.693, 7.576, 10.025], [5.473, 0.71, 6.873], [5.872, 6.694, 11.39], [7.048, 4.171, 8.278], [6.964, 6.845, 12.544], [9.766, 10.467, 7.989], [9.366, 0.459, 10.519], [5.754, 7.943, 10.329], [2.235, 0.721, 10.593], [3.31, 1.545, 9.713], [4.668, 0.788, 10.162], [9.538, 7.442, 12.052], [3.003, 5.303, 5.445], [2.064, 6.485, 7.608], [7.473, 0.151, 12.868], [9.66, 3.479, 18.549], [1.127, 4.245, 9.436], [4.398, 6.707, 12.085], [3.913, 1.186, 6.717], [8.321, 7.578, 13.128], [7.014, 4.067, 9.906], [3.45, 0.077, 12.968], [1.979, 6.34, 12.575], [9.46, 9.825, 6.499], [6.275, 5.37, 10.558], [7.665, 1.368, 8.33], [1.809, 9.397, 6.24], [8.286, 7.621, 9.796], [6.841, 5.403, 7.222], [6.835, 9.361, 8.249], [7.97, 9.172, 13.094], [10.117, 3.746, 10.246], [6.793, 7.977, 9.104], [0.389, 10.054, 5.715], [3.007, 0.001, 6.008], [4.685, 0.948, 13.663], [3.948, 2.685, 5.998], [2.702, 4.509, 9.244], [1.074, 7.456, 8.443], [0.328, 6.162, 5.678], [9.141, 1.09, 9.005], [9.542, 6.713, 6.556], [6.015, 2.879, 10.259], [3.537, 4.511, 7.771], [3.309, 3.152, 10.023], [4.997, 2.071, 12.497], [9.856, 5.393, 10.568], [3.166, 1.264, 8.163], [1.465, 8.93, 7.803], [0.009, 2.724, 11.659], [2.642, 8.624, 11.428], [2.218, 7.992, 5.478], [8.833, 1.088, 13.004], [5.696, 1.586, 11.088], [8.254, 5.712, 6.442], [0.77, 0.126, 12.428], [6.946, 0.243, 7.379], [10.045, 1.131, 11.846], [9.744, 8.497, 24.013], [2.74, 2.0, 22.444], [7.989, 4.404, 24.44], [7.993, 0.59, 22.925], [9.738, 2.002, 22.441], [4.491, 0.59, 22.928], [2.573, 8.426, 16.769], [7.968, 0.866, 20.761], [2.741, 7.248, 22.428], [0.992, 9.642, 24.445], [6.122, 1.009, 18.851], [7.995, 9.646, 24.446], [9.742, 4.72, 22.625], [6.243, 8.499, 24.017], [6.241, 9.974, 22.636], [0.994, 5.835, 22.908], [2.933, 7.119, 18.269], [7.808, 3.483, 20.282], [4.489, 9.645, 24.45], [4.334, 8.423, 20.382], [9.747, 7.248, 22.425], [2.743, 3.253, 24.026], [6.242, 3.256, 24.021], [7.99, 1.96, 24.397], [2.812, 2.175, 20.012], [9.74, 3.254, 24.023], [9.744, 9.974, 22.629], [0.862, 8.934, 17.614], [4.715, 9.996, 19.296], [8.081, 4.926, 18.853], [4.493, 1.958, 24.401], [6.427, 6.055, 18.618], [6.07, 7.119, 20.251], [0.992, 0.589, 22.923], [9.977, 2.405, 20.341], [1.035, 5.994, 20.761], [0.992, 7.199, 24.384], [9.939, 7.206, 20.285], [0.992, 4.398, 24.441], [3.374, 0.944, 16.768], [4.507, 3.274, 20.026], [2.728, 0.225, 18.963], [6.242, 4.721, 22.62], [7.995, 7.206, 24.379], [6.237, 2.001, 22.441], [2.744, 4.718, 22.627], [2.757, 7.046, 20.277], [7.993, 5.839, 22.906], [2.872, 2.489, 17.926], [4.494, 4.402, 24.442], [9.337, 9.032, 19.599], [2.742, 8.496, 24.016], [0.897, 0.87, 20.803], [7.942, -0.127, 19.017], [0.988, 1.955, 24.398], [4.473, 5.971, 20.774], [8.073, 0.533, 17.064], [9.841, 2.561, 15.745], [6.244, 7.251, 22.427], [8.002, 6.281, 20.732], [1.206, 3.303, 20.218], [9.812, 1.041, 18.753], [4.327, 9.699, 17.281], [7.507, 3.668, 17.224], [4.496, 7.205, 24.379], [6.551, 8.889, 19.226], [6.148, 2.305, 20.42], [2.742, 9.973, 22.632], [9.555, 6.216, 18.628], [4.5, 0.819, 20.83], [4.492, 5.837, 22.906], [0.733, 9.979, 19.243], [4.719, 4.492, 17.216], [2.697, 6.517, 14.42], [2.414, 3.269, 12.872], [4.231, 1.612, 15.043], [8.855, 2.307, 17.181], [1.226, 8.445, 20.366], [8.749, 4.287, 13.725], [10.055, 9.66, 15.222], [6.586, 8.089, 16.199], [2.953, 4.861, 15.002], [1.4, 7.205, 15.52], [6.181, 0.289, 13.89], [8.632, 7.057, 14.563], [3.949, 7.612, 15.24], [1.194, 4.823, 17.438], [2.14, -0.172, 15.897]]}, "run_times": ["melt and quench of 2 cells with the learned potential PET-MAD, 64 runs (160 atoms): 2,134 to 6,205 s each on 4 vCPUs (AMD EPYC, Intel Xeon).", "r²SCAN relaxation, 126 runs (160 atoms): 122 to 906 s each on 16 vCPUs (AMD EPYC, Intel Xeon).", "HSE06 single point, 4 runs (160 atoms): 405 to 897 s each on 16 vCPUs (AMD EPYC, Intel Xeon)."]}